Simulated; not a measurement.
{"material": "amorphous Sb₃₀As₆Se₆₄", "family": "selector and phase-change alloys", "design": {"base": "Se", "second": "As", "second_percent": 6, "third": "Sb", "third_percent": 30, "fourth": null, "fourth_percent": 0}, "nominal_atomic_percent": {"As": 6.0, "Sb": 30.0, "Se": 64.0}, "method": "One cell of this glass. A learned potential (a NEP) made a melt of about 100 atoms at 1400 K. The DFT code then cooled it on r²SCAN+rVV10's own forces, from 1200 to 300 K at 14 K/ps under 0.3 GPa, at Γ, with large-core PAW datasets, a cutoff of 300 eV, a smearing of 0.15 eV, steps of 10 fs and a loose convergence of the electrons. It then relaxed the atoms and the volume at 0 K, with its usual datasets. One cell's values scatter about the glass's. The load was chosen to bring six trial glasses near their measured densities when a learned potential cooled them. So fast a quench leaves more disorder than a real glass has, and the composition may really crystallise or unmix. The DFT code calculated the cells in r²SCAN+rVV10 at Γ, without spin. A cell counts as relaxed if no force is over 0.15 eV/Å. A learned potential proposes how the ions follow a strain or a field, and directions in which it slides are pinned. That can leave one cell's modulus a fifth too high. The moduli are Voigt's averages, an upper bound. Neighbours are counted within 0.4 Å of the sum of their covalent radii but not across four-membered rings, and their means are over the atoms. The mean bond length averages each kind of bond's median. The formation energy is from the elements' crystals, in the same build and at the same cutoff but on their own k-meshes, with no correction. The electrons' responses are plain r²SCAN's. ε∞ and the Born charges are by perturbation theory, on a shifted 2×2×2 mesh. The spectrum is the DFT code's, of independent electrons on a 2×2×2 mesh, with the empty bands raised by HSE06's shift. Tauc's line is fitted where α is 100,000 to 400,000 per cm. The index is at 1550 nm, from that spectrum alone. The index leaves out the defects' absorption, below the Tauc gap or under 0.25 eV in r²SCAN. From that cut up to the foot of the range of Tauc's fit, or to 0.2 eV above the cut if that is higher, ε₂ is capped by a curve of Tauc's form, (1 − cut/E)², which is scaled to meet the spectrum there, so that ε₂ falls to zero with no step. That shape is a choice. The cut, and the share of ε₂ that the cap keeps, are the whole glass's. A nearly gapless cell's index can be a fifth from the others'. In plain r²SCAN this cell's gap is 1.20 eV at Γ, but 1.05 eV on the spectrum's mesh, so a gap at Γ overstates its band gap.", "check_against_measurements": "None of these values has been checked against measurements.", "atoms_in_the_cell": {"As": 6, "Sb": 30, "Se": 64}, "density_g_per_cm3": 4.94, "youngs_modulus_gpa": null, "mean_coordination": 2.38, "mean_bond_length_angstrom": 2.569, "formation_energy_ev_per_atom": -0.131, "static_dielectric_constant": 21.469, "refractive_index": 3.065, "tauc_gap_ev": 1.501, "bulk_modulus_gpa": null, "shear_modulus_gpa": null, "electronic_dielectric_constant": 9.456, "hse06_gap_between_levels_at_gamma_ev": 1.558, "failures": [], "structure_relaxed_by_dft": {"cubic_cell_side_angstrom": 14.546, "positions_angstrom": {"As": [[11.877, 11.034, 4.128], [10.469, 11.988, 7.478], [11.865, 1.121, 0.141], [4.002, 13.342, 1.609], [6.498, 14.288, 5.01], [8.771, 3.92, 12.169]], "Sb": [[10.286, 7.798, 10.16], [2.965, 10.676, 6.698], [13.785, 6.952, 9.475], [4.741, 3.065, 3.378], [10.103, 7.197, 13.491], [11.209, 1.111, 8.556], [3.307, 6.961, 2.064], [0.668, 2.912, 8.897], [8.301, 7.659, 6.787], [10.017, 11.345, 11.55], [5.55, 6.182, 9.171], [0.274, 3.712, 14.364], [0.307, 0.337, 12.244], [0.239, 8.022, 5.862], [7.965, 14.417, 9.419], [7.383, 11.574, 1.007], [2.432, 9.295, 10.409], [13.979, 0.707, 3.596], [14.257, 11.104, 13.256], [4.09, 0.078, 12.617], [7.591, 0.222, 13.255], [3.352, 5.444, 12.66], [13.068, 4.818, 3.366], [8.084, 10.736, 5.184], [8.374, 6.7, 3.021], [4.033, 1.142, 7.461], [3.404, 4.539, 5.457], [4.644, 12.739, 9.789], [11.272, 4.657, 7.675], [2.088, 10.394, 2.904]], "Se": [[5.09, 3.951, 7.262], [11.539, 12.422, 9.599], [13.458, 5.63, 0.911], [4.728, 10.111, 9.671], [9.076, 13.487, 0.376], [6.523, 6.462, 11.87], [5.785, 7.916, 7.203], [9.743, 12.091, 3.707], [1.357, 11.795, 4.978], [2.735, 13.389, 8.199], [7.202, 2.764, 4.219], [3.524, 0.88, 0.503], [6.038, 1.294, 10.115], [9.474, 1.586, 12.099], [12.658, 7.655, 13.37], [10.907, 7.57, 2.896], [3.084, 4.75, 0.693], [2.994, 6.777, 9.816], [12.823, 13.147, 12.53], [3.28, 2.975, 9.871], [7.909, 9.965, 13.55], [5.289, 7.84, 0.588], [1.01, 10.105, 8.385], [11.213, 2.616, 1.991], [12.704, 2.661, 13.025], [8.597, 5.535, 5.332], [6.47, 4.097, 11.436], [12.199, 4.986, 10.128], [6.009, 12.019, 4.254], [7.623, 12.771, 11.513], [8.742, 6.127, 8.852], [1.715, 2.09, 6.629], [2.785, 8.243, 5.585], [14.441, 0.551, 9.708], [0.471, 6.563, 3.731], [9.403, 2.981, 8.324], [12.834, 2.542, 7.068], [0.448, 3.083, 3.373], [9.423, 9.01, 0.677], [12.582, 11.594, 6.363], [8.188, 4.277, 14.48], [5.193, 5.788, 3.684], [11.415, 1.085, 3.752], [3.734, 8.119, 13.345], [11.219, 8.814, 4.872], [1.752, 8.58, 0.047], [8.692, 9.831, 9.886], [5.128, 12.115, 14.343], [7.451, 0.734, 3.034], [6.588, 12.728, 7.997], [11.933, 8.382, 8.261], [4.198, 0.45, 4.766], [10.121, 14.247, 6.637], [2.157, 12.923, 12.113], [14.28, 9.34, 2.135], [12.566, 9.496, 11.835], [13.131, 11.115, 1.047], [0.753, 5.274, 12.311], [7.055, 8.835, 3.679], [13.907, 0.191, 1.074], [1.769, 12.482, 1.373], [10.398, 5.077, 0.429], [0.066, 5.834, 7.284], [2.711, 2.285, 12.093]]}}, "notes_on_the_results": {"why_null": "Values of youngs_modulus_gpa, bulk_modulus_gpa and shear_modulus_gpa that aren't known to be sound are left out."}, "run_times": ["melt and quench on a learned NEP in LAMMPS, and an anneal on PET-MAD-S 1.6, of which only 4 hot melts are used here, 6 runs (100 atoms): 776 to 1,261 s each on 4 vCPUs (AMD EPYC, Intel Xeon).", "r²SCAN+rVV10 dynamics in the DFT code, for one of a quench's four stages, 16 runs (100 atoms): 187 to 358 s each on one H100.", "r²SCAN+rVV10 relaxation, 4 runs (100 atoms): 85 to 556 s each on 8 vCPUs (AMD EPYC, Intel Xeon).", "r²SCAN optical spectrum and HSE06 levels in the DFT code, 4 runs (100 atoms): 130 to 392 s each on 16 vCPUs (AMD EPYC, Intel Xeon).", "r²SCAN+rVV10 elastic constants in the DFT code, with the ions' moves proposed by the learned potential PET-MAD-S 1.6, 4 runs (100 atoms): 285 to 546 s each on 16 vCPUs (Intel Xeon).", "r²SCAN response to a field in the DFT code, 4 runs (100 atoms): 22 to 30 s each on one H100.", "r²SCAN+rVV10 force constants in the DFT code, along moves proposed by the learned potential PET-MAD-S 1.6, 4 runs (100 atoms): 117 to 171 s each on 16 vCPUs (AMD EPYC)."]}